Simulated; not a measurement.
{"formula": "C5H8LiNO4", "space_group": "P1", "property": "band gap under pressure", "method": {"name": "r²SCAN+rVV10, from cells of slightly less and more volume with the shape and atoms relaxed, at 0 K", "program": "dft", "known_error": "In our tests of r²SCAN on nine mostly stiff crystals without moments, the gap's dE/d ln V was on average 1.0 eV from the measured one and its dE/dP 7 meV per GPa, though a soft crystal's error per GPa can be many times that."}, "notes": ["Its molecules, chains or layers are only weakly bound to one another, so the modulus, and any slope per GPa, is rough.", "The remaining notes are on the crystal's structure and ground state.", "The gap in r²SCAN+rVV10 is typically 20 to 30% too narrow, by our tests."], "caution": "Some of these results are doubtful; see the notes after them.", "values": {"gap_slope_with_pressure_meV_per_GPa": -15.6, "gap_slope_with_log_volume_eV": 0.48, "least_direct_gap_slope_with_log_volume_eV": 0.62, "hydrostatic_bulk_modulus_GPa": 30.9}, "structure": {"cell": {"a": 5.277, "b": 7.796, "c": 7.805, "alpha": 90.2, "beta": 106.76, "gamma": 95.83}, "sites": [["Li", "1a", 0.0015, 0.0018, -0.0043], ["Li", "1a", 0.2017, 0.5228, 0.4425], ["C", "1a", 0.1138, 0.8773, 0.3643], ["C", "1a", 0.181, 0.3556, 0.0857], ["C", "1a", 0.3327, 0.6692, 0.9114], ["C", "1a", 0.4161, 0.8572, 0.8875], ["C", "1a", 0.4639, 0.394, 0.0715], ["C", "1a", 0.5355, 0.587, 0.0595], ["C", "1a", 0.6825, 0.187, 0.5189], ["C", "1a", 0.7002, 0.3813, 0.5472], ["C", "1a", 0.8687, 0.9321, 0.4096], ["C", "1a", 0.9149, 0.1232, 0.4674], ["O", "1a", 0.0219, 0.2504, 0.971], ["O", "1a", 0.1254, 0.4325, 0.2078], ["O", "1a", 0.1667, 0.9427, 0.2313], ["O", "1a", 0.2351, 0.9592, 0.8536], ["O", "1a", 0.2493, 0.7747, 0.4682], ["O", "1a", 0.515, 0.44, 0.5948], ["O", "1a", 0.6535, 0.9041, 0.8979], ["O", "1a", 0.8899, 0.4762, 0.5181], ["N", "1a", 0.5006, 0.2954, 0.9189], ["N", "1a", 0.8088, 0.8225, 0.5521], ["H", "1a", 0.097, 0.1458, 0.5792], ["H", "1a", 0.1384, 0.6584, 0.9365], ["H", "1a", 0.3057, 0.6045, 0.7816], ["H", "1a", 0.3886, 0.1749, 0.8965], ["H", "1a", 0.4538, 0.3588, 0.7994], ["H", "1a", 0.495, 0.1498, 0.4143], ["H", "1a", 0.545, 0.646, 0.1887], ["H", "1a", 0.6015, 0.3501, 0.1925], ["H", "1a", 0.657, 0.1276, 0.6408], ["H", "1a", 0.6105, 0.8208, 0.5472], ["H", "1a", 0.7019, 0.2755, 0.9452], ["H", "1a", 0.734, 0.6094, 0.0418], ["H", "1a", 0.6957, 0.9113, 0.2912], ["H", "1a", 0.8421, 0.694, 0.5361], ["H", "1a", 0.9329, 0.8665, 0.676], ["H", "1a", 0.9511, 0.1958, 0.3558]], "relaxed_in": "r²SCAN+rVV10", "starting_structure": "a measured one from the Crystallography Open Database"}, "ground_state": {"method": "r²SCAN+rVV10", "program": "dft", "energy_above_hull_meV_per_atom": 85, "band_gap_eV": 5.48, "magnetic_order": "none"}, "notes_on_the_results": {"notes": ["With 2% less and more volume (steps of 0.02 in ln V), and the shape and atoms relaxed, the pressure changes by +0.65 and −0.59 GPa, which is a bulk modulus of 30.9 GPa. Each 1% of volume changes a by 0.12%, b by 0.16% and c by 0.60%, and the angles too.", "The r²SCAN+rVV10 gap changes by −11 meV when squeezed and by +8 meV when stretched, so dE/d ln V is 0.48 eV and dE/dP is −15.6 meV per GPa.", "The least direct gap changes by −14 meV when squeezed and by +11 meV when stretched, so its dE/d ln V is 0.62 eV and its dE/dP is −20.1 meV per GPa.", "A slope of under 1 eV in the volume is within the method's error, so even its sign is unsure."]}, "run_times": {"this_property": ["r²SCAN+rVV10 relaxation in a fixed cell, 9 runs (38 atoms, 144 k-points): from 32 s (1 step) to 1.7 min (8 steps) on 16 vCPUs (AMD EPYC), summing to 12 min.", "r²SCAN+rVV10 single point with band energies, 3 runs (38 atoms): from 18 s (32 k-points, bands at 68 k-points) to 23 s (40 k-points, bands at 83 k-points) on 16 vCPUs (AMD EPYC), summing to 61 s.", "Together these used 3.5 vCPU-hours."]}}